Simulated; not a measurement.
{"formula": "C11H11F2NO3", "space_group": "P2_1", "property": "electric field gradients and quadrupole couplings", "method": {"name": "r²SCAN+rVV10", "program": "dft", "known_error": "In our tests on 74 crystals, 83 quadrupole couplings of various elements lay typically 10% from the measured ones, and within 25% four times in five, though small ones can be far off."}, "notes": ["The gradients are for atoms at rest. Vzz is the tensor's principal value of largest size. A coupling is the size of eQVzz/h, for the isotope's tabulated quadrupole moment Q (Stone, IAEA, INDC(NDS)-0833, 2021). A site's number counts its element's sites in the structure's order.", "Our tests had no ²H, and no ¹⁴N in a molecule. Where water or a CH₃, NH₃ or NH₄ group turns, a measured coupling is an average, and can be far smaller.", "The remaining notes are on the crystal's structure and ground state.", "In a crystal of molecules, the gap in r²SCAN+rVV10 was typically 35 to 45% narrower than by G₀W₀ in our tests."], "caution": "Some of these results are doubtful; see the notes after them.", "structure": {"cell": {"a": 4.77, "b": 8.276, "c": 13.244, "beta": 89.2}, "sites": [["C", "2a", 0.0248, 0, 0.2003], ["C", "2a", 0.0685, 0.1795, 0.2051], ["C", "2a", 0.0285, 0.7495, 0.6919], ["C", "2a", 0.0773, 0.1706, 0.7972], ["C", "2a", 0.0955, 0.7382, 0.2747], ["C", "2a", 0.1446, 0.9036, 0.2747], ["C", "2a", 0.1455, 0.4306, 0.8724], ["C", "2a", 0.2015, 0.2653, 0.8715], ["C", "2a", 0.2173, 0.971, 0.4501], ["C", "2a", 0.394, 0.1898, 0.9465], ["C", "2a", 0.3872, 0.0582, 0.5266], ["H", "2a", 0.0691, 0.3834, 0.4208], ["H", "2a", 0.1177, 0.0418, 0.7958], ["H", "2a", 0.1911, 0.6633, 0.3317], ["H", "2a", 0.2415, 0.5074, 0.9284], ["H", "2a", 0.2624, 0.1596, 0.5554], ["H", "2a", 0.2877, 0.0932, 0.9884], ["H", "2a", 0.4703, 0.2778, 0.0008], ["H", "2a", 0.425, 0.6359, 0.0924], ["H", "2a", 0.4263, 0.9759, 0.5892], ["H", "2a", 0.476, 0.0444, 0.3357], ["H", "2a", 0.4162, 0.6034, 0.5047], ["O", "2a", -0.0034, 0.899, 0.4746], ["O", "2a", 0.1369, 0.3576, 0.3458], ["O", "2a", 0.2476, 0.7025, 0.6538], ["N", "2a", 0.3033, 0.9759, 0.353], ["F", "2a", 0.0815, 0.7576, 0.8676], ["F", "2a", 0.343, 0.2178, 0.1871]], "relaxed_in": "r²SCAN+rVV10", "starting_structure": "a measured one from the Crystallography Open Database"}, "values": {"sites": {"C1": {"Vzz_1e21_V_per_m2": 1.71, "asymmetry": 1.0}, "C2": {"Vzz_1e21_V_per_m2": -4.81, "asymmetry": 0.73}, "C3": {"Vzz_1e21_V_per_m2": 3.54, "asymmetry": 0.58}, "C4": {"Vzz_1e21_V_per_m2": 2.86, "asymmetry": 0.1}, "C5": {"Vzz_1e21_V_per_m2": 2.88, "asymmetry": 0.19}, "C6": {"Vzz_1e21_V_per_m2": -2.62, "asymmetry": 0.34}, "C7": {"Vzz_1e21_V_per_m2": 2.68, "asymmetry": 0.16}, "C8": {"Vzz_1e21_V_per_m2": 3.11, "asymmetry": 0.22}, "C9": {"Vzz_1e21_V_per_m2": 4.01, "asymmetry": 0.54}, "C10": {"Vzz_1e21_V_per_m2": 0.79, "asymmetry": 0.42}, "C11": {"Vzz_1e21_V_per_m2": 1.3, "asymmetry": 0.37}, "H1": {"Vzz_1e21_V_per_m2": 1.26, "asymmetry": 0.16, "isotope": "2H", "quadrupole_coupling_size_MHz": 0.087, "highest_NQR_line_MHz": 0.069}, "H2": {"Vzz_1e21_V_per_m2": 2.89, "asymmetry": 0.06, "isotope": "2H", "quadrupole_coupling_size_MHz": 0.2, "highest_NQR_line_MHz": 0.153}, "H3": {"Vzz_1e21_V_per_m2": 2.9, "asymmetry": 0.06, "isotope": "2H", "quadrupole_coupling_size_MHz": 0.2, "highest_NQR_line_MHz": 0.153}, "H4": {"Vzz_1e21_V_per_m2": 2.87, "asymmetry": 0.07, "isotope": "2H", "quadrupole_coupling_size_MHz": 0.199, "highest_NQR_line_MHz": 0.152}, "H5": {"Vzz_1e21_V_per_m2": 2.68, "asymmetry": 0.04, "isotope": "2H", "quadrupole_coupling_size_MHz": 0.185, "highest_NQR_line_MHz": 0.141}, "H6": {"Vzz_1e21_V_per_m2": 2.78, "asymmetry": 0.03, "isotope": "2H", "quadrupole_coupling_size_MHz": 0.192, "highest_NQR_line_MHz": 0.146}, "H7": {"Vzz_1e21_V_per_m2": 2.82, "asymmetry": 0.04, "isotope": "2H", "quadrupole_coupling_size_MHz": 0.195, "highest_NQR_line_MHz": 0.148}, "H8": {"Vzz_1e21_V_per_m2": 2.76, "asymmetry": 0.03, "isotope": "2H", "quadrupole_coupling_size_MHz": 0.191, "highest_NQR_line_MHz": 0.145}, "H9": {"Vzz_1e21_V_per_m2": 2.72, "asymmetry": 0.04, "isotope": "2H", "quadrupole_coupling_size_MHz": 0.188, "highest_NQR_line_MHz": 0.143}, "H10": {"Vzz_1e21_V_per_m2": 2.99, "asymmetry": 0.2, "isotope": "2H", "quadrupole_coupling_size_MHz": 0.206, "highest_NQR_line_MHz": 0.165}, "H11": {"Vzz_1e21_V_per_m2": 2.76, "asymmetry": 0.06, "isotope": "2H", "quadrupole_coupling_size_MHz": 0.191, "highest_NQR_line_MHz": 0.146}, "O1": {"Vzz_1e21_V_per_m2": -12.0, "asymmetry": 0.71, "isotope": "17O", "quadrupole_coupling_size_MHz": 7.41, "highest_NQR_line_MHz": 2.06}, "O2": {"Vzz_1e21_V_per_m2": 11.6, "asymmetry": 0.27, "isotope": "17O", "quadrupole_coupling_size_MHz": 7.17, "highest_NQR_line_MHz": 2.12}, "O3": {"Vzz_1e21_V_per_m2": -14.3, "asymmetry": 0.12, "isotope": "17O", "quadrupole_coupling_size_MHz": 8.88, "highest_NQR_line_MHz": 2.65}, "N": {"Vzz_1e21_V_per_m2": -7.13, "asymmetry": 0.43, "Vzz_axis": "at 86° to the line to its nearest atom, an H", "isotope": "14N", "quadrupole_coupling_size_MHz": 3.52, "highest_NQR_line_MHz": 3.02}, "F1": {"Vzz_1e21_V_per_m2": 28.1, "asymmetry": 0.06}, "F2": {"Vzz_1e21_V_per_m2": 27.8, "asymmetry": 0.12}}}, "ground_state": {"method": "r²SCAN+rVV10", "program": "dft", "energy_above_hull_meV_per_atom": 227, "magnetic_order": "none"}, "notes_on_the_results": {"notes": ["By Löwdin's projections, N's p orbital along the axis of Vzz holds 1.59 electrons, and the two across it 1.24 each on average. These counts move charge from anions to cations, so they compare only between sites with like neighbours, and to about 0.03 electron. In our tests such counts followed large changes of a gradient, but not always those of about 10%.", "Where the asymmetry is near 1, Vzz's sign and axis say little.", "The remaining notes are on the crystal's structure and ground state.", "Its volume ends 7% smaller than in the measured structure from which it began. The calculation leaves out thermal and zero-point expansion."]}, "run_times": {"this_property": ["r²SCAN+rVV10 single point with electric field gradients (56 atoms, 72 k-points): 28 s on 16 vCPUs (AMD EPYC).", "r²SCAN+rVV10 single point (56 atoms, 72 k-points): 37 s on 16 vCPUs (AMD EPYC).", "Together these used 17 vCPU-minutes."]}}